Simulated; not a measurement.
{"formula": "Ca2RuSn2", "space_group": "C2/m", "property": "Bader charges", "method": {"name": "r²SCAN, with Bader's analysis of the density", "program": "our DFT code", "known_error": "In our tests on over 100 crystals, our DFT code's and VASP's mean charges of an element differed by 0.01 e in the median, and by about 0.3 e at most, in perchlorates, where our DFT code's match a calculation with all the electrons."}, "notes": ["Sites are numbered by element in the order of the structure's list, and are given only where an element's atoms differ by 0.05 e or more.", "A Bader charge is not an oxidation state: in a salt it's usually smaller, and in an alloy it also counts how the atoms share the space.", "Our own script averages the atoms' charges, and gives any maximum of the density on a bond between two like atoms of a non-metal or metalloid to those atoms.", "Electrons between the atoms, as in an electride, count as an atom's unless the density has a maximum there.", "The values leave out spin–orbit coupling."], "values": {"mean_charges_e": {"Ca": 1.37, "Ru": -1.02, "Sn": -0.86}, "charges_of_unlike_sites_e": {"Sn1": -0.39, "Sn2": -1.33}, "mean_basin_volumes_Å3": {"Ca": 15.5, "Ru": 26.6, "Sn": 35.5}}, "structure": {"cell": {"a": 11.32, "b": 4.662, "c": 11.181, "beta": 119.45}, "sites": [["Ca", "4i", 0, 0, 0.1668], ["Ca", "4i", 0.1857, 0, 0.605], ["Ru", "4i", 0.277, 0, 0.1237], ["Sn", "4i", 0.3414, 0, 0.9277], ["Sn", "4i", 0.4965, 0, 0.6312]], "relaxed_in": "r²SCAN", "starting_structure": "a calculated one from the Open Quantum Materials Database"}, "ground_state": {"method": "r²SCAN", "program": "our DFT code", "energy_above_hull_meV_per_atom": 83, "magnetic_order": "none"}, "run_times": {"this_property": ["Our DFT code, r²SCAN single point with Bader charges (10 atoms, 450 k-points): 20 s on 16 vCPUs (AMD EPYC)."]}}